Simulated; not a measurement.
{"formula": "CaCu3Ga2Ru2O12", "space_group": "C2/m", "property": "Mössbauer parameters", "of": {"nucleus": "99Ru"}, "method": {"name": "r²SCAN", "program": "dft", "known_error": "In our tests its isomer shifts missed 11 measured ones by 0.06 mm/s on average, of a range of 1.9."}, "notes": ["The parameters are for atoms at rest. Velocities are for the γ ray of 89.4 keV. They are calculated without the U, on the structure and in the magnetic order that r²SCAN+U gave. The coupling is eQVzz, for the excited level's tabulated quadrupole moment Q of +231 mb (Stone, IAEA, INDC(NDS)-0833, 2021).", "The hyperfine field rests on the calculated magnetic order, leaves out its orbital and dipolar parts, which can be as large, and isn't given as a value. In our tests on two oxides, with parallel spins, it was 0.9 and 2.9 times the measured one.", "The isomer shift is against Ru metal, from the density at the nucleus by a straight line that is fitted to the measured shifts of 11 sites. Four of those are complex ions, which we calculated in salts of our own choice. We haven't compared this nucleus's calculated couplings with measured ones.", "The gradients are those of the magnetic state, whose order, uneven filling of the orbitals or slight distortion can give a site a gradient or an asymmetry that the structure's symmetry forbids.", "The gradient at Ru depends on how its open d shell is filled, which spin–orbit coupling, left out here, can change. In our tests on four salts of Fe with nearly degenerate d orbitals, the splittings were mostly 1.6 to 3 times too large.", "The remaining notes are on the crystal's structure and ground state.", "r²SCAN+U can choose the wrong magnetic order, or give one to a crystal that really has none.", "Where Cu is beyond divalent, the gap and the moments can be false: r²SCAN with a U gave both to LaCuO₃, whose films are paramagnetic metals (Wang et al., arXiv:2504.07369, 2025)."], "caution": "The crystal's structure or ground state is in some doubt; see the notes after the results.", "structure": {"cell": {"a": 10.446, "b": 7.327, "c": 7.401, "beta": 134.79}, "sites": [["Ca", "2a", 0, 0, 0], ["Cu", "2b", 0, 0.5, 0], ["Cu", "2c", 0, 0, 0.5], ["Cu", "2d", 0, 0.5, 0.5], ["Ga", "4f", 0.25, 0.25, 0.5], ["Ru", "4e", 0.25, 0.25, 0], ["O", "4i", 0.1771, 0, 0.4813], ["O", "4i", 0.1748, 0, 0.8708], ["O", "8j", 0.0047, 0.3056, 0.8284], ["O", "8j", 0.194, 0.3223, 0.6984]], "relaxed_in": "r²SCAN+U (U = 3 eV on Cu)", "starting_structure": "a calculated one from the Materials Project"}, "values": {"sites": {"Ru": {"isomer_shift_mm_per_s": -0.03, "quadrupole_coupling_mm_per_s": 0.3, "Vzz_1e21_V_per_m2": 3.88, "asymmetry": 0.12, "Vzz_axis": "towards a neighbouring O", "contact_hyperfine_field_T": null}}}, "ground_state": {"method": "r²SCAN+U", "program": "dft", "energy_above_hull_meV_per_atom": 11, "magnetic_order": "ferrimagnetic"}, "notes_on_the_results": {"notes": ["At Ru the calculation gives a contact hyperfine field of −40.1 T, counted as positive along the crystal's net spin moment.", "By Löwdin's projections, Ru's d orbitals hold 6.05 electrons, and dxy + dx²−y² − (dxz + dyz)/2 − dz² is −0.01, with z along the axis of Vzz. These counts move charge from anions to cations, so they compare only between sites with like neighbours, and to about 0.03 electron. A positive imbalance makes Vzz more positive, but uneven p orbitals, which aren't counted, often outweigh it.", "The remaining notes are on the crystal's structure and ground state.", "Another structure of this formula, one from the Materials Project in space group Pn-3, lies 11 meV per atom below the crystal.", "The electrons with a U may settle in several states, and this is the lowest that a search found in this cell.", "The crystal has moments on Ru, which has no U, and in our tests on such compounds the gap in r²SCAN+U was typically a third of HSE06's.", "The ground state leaves out spin–orbit coupling, which is strong on Ru, and can change or remove the moments, and with them the order and any gap."]}, "run_times": {"this_property": ["r²SCAN single point (20 atoms, 45 k-points, spin-polarised): 33 s on 4 vCPUs (AMD EPYC).", "r²SCAN single point, 2 runs (20 atoms, 192 k-points, spin-polarised): 32 to 33 s each on 16 vCPUs (AMD EPYC).", "r²SCAN single point with electric field gradients (20 atoms, 192 k-points, spin-polarised): 31 s on 16 vCPUs (AMD EPYC).", "Together these used 28 vCPU-minutes."]}}